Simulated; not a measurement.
{"formula": "PbInMoF6", "space_group": "P-31c", "property": "refractive index and optical absorption", "method": {"name": "r²SCAN+U by independent particles, moved to HSE06's gap, without excitons, local fields, phonons or spin–orbit coupling", "program": "dft", "known_error": "We have no test on magnets, and in our tests on 54 other crystals with direct gaps over 1.2 eV, it missed the refractive index measured below the gap by 3% on average."}, "notes": ["In a magnet one shift for all transitions is crude, and those within an ion's own shell, which colour many such crystals, are missing. With Pb, spin–orbit coupling could lower the edge by anything from almost nothing to about 1.2 eV, and no value from this spectrum is corrected for that. If p, d or f levels of Pb form a band edge, spin–orbit coupling mixes them, which can brighten a weak or forbidden transition, though not one that parity forbids.", "Spin–orbit coupling, which is left out, may change the gap and this spectrum.", "The onsets share the error of HSE06's gap. In our one test on a magnet of a 4d or 5d metal HSE06's gap was about 2 eV wider than the measured one, and in 44 magnetic insulators of 3d metals it missed by 0.7 eV on average.", "Coordinates of k are in the reciprocal axes of the conventional cell.", "The remaining notes are on the crystal's structure and ground state.", "The gap in r²SCAN+U may be too narrow, but a U on Mo or W can also open a gap in a crystal that is really a metal.", "r²SCAN+U can choose the wrong magnetic order, or give one to a crystal that really has none."], "caution": "The crystal's structure or ground state is in some doubt; see the notes after the results.", "values": {"refractive_index_at_long_wavelengths": 1.81, "electronic_permittivity": 3.27, "refractive_index_at_589_nm": 1.88, "refractive_index_at_589_nm_by_polarisation": {"across c": 1.89, "along c": 1.87}, "birefringence_at_long_wavelengths": 0.026, "birefringence_at_589_nm": 0.014, "abbe_number": 13, "onset_of_direct_absorption_at_1_per_μm_eV": 3.21, "onset_above_band_gap_eV": 0.11, "onset_of_direct_absorption_at_10_per_μm_eV": 3.87, "direct_absorption_at_589_nm_per_μm": 0, "efficiency_of_an_ideal_solar_cell_0.5_μm_thick_by_direct_absorption_percent": 2.7}, "structure": {"cell": {"a": 6.313, "c": 9.616}, "sites": [["Pb", "2c", "1/3", "2/3", 0.25], ["In", "2b", 0, 0, 0], ["Mo", "2d", "2/3", "1/3", 0.25], ["F", "12i", 0.0473, 0.3937, 0.637]], "relaxed_in": "r²SCAN+U (U = 2.7 eV on Mo)", "starting_structure": "a calculated one from the Alexandria database"}, "ground_state": {"method": "r²SCAN+U", "program": "dft", "energy_above_hull_meV_per_atom": 103, "magnetic_order": "ferromagnetic", "kind_of_order_is_decided_in_this_method": false}, "notes_on_the_results": {"notes": ["Every transition is moved up by 0.19 eV, which makes the least direct gap 3.16 eV, as in HSE06. The band gap in HSE06 is 3.09 eV, and without phonons nothing is absorbed between the two.", "The transition across r²SCAN+U's least direct gap, at a point near k = (0.64, −0.31, 0.47), is weak: its Kane energy 2|p|²/m is 0.52 eV, as a mean over polarisations (0.78 across c and 0.00 along c). That is summed over the 2 transitions within about 0.03 eV of the lowest. The first transition at that point whose mean Kane energy is 1 eV or more lies 0.63 eV higher.", "The polarisations' onsets lie close together: their spread, from where one reaches 1 per μm to where all do, is 0.03 eV.", "Up to 10 eV, the mean ε₂, smoothed by 0.1 eV, has 5 peaks, of which the lowest in energy and the most prominent are 2.9 at 4.2 eV, 2.3 at 5.3 eV, 2.9 at 7.4 eV and 3.0 at 9.2 eV.", "Sunlight (AM1.5G) offers 1.4 mA/cm² above the band gap of 3.09 eV, of which a film 500 nm thick on a mirror, with no reflection at its front, absorbs 1.0 by direct transitions. With only the radiative loss of a perfect absorber with that gap, a film's efficiency would be 2.7%.", "The remaining notes are on the crystal's structure and ground state.", "The lowest calculated mixture of competing phases rests on the fitted energy of Mo, with which that metal's compounds are usually off by 0.1 eV for each of its atoms, and seldom by over 0.3. Alloys and other metal-rich compounds of Mo are left out in r²SCAN+U, and one of them might lower the mixture.", "The magnetic order is undecided, since the lowest states are too close to rank with confidence.", "The gap depends on the order: in r²SCAN+U and on the same k-points, another state, with opposed spins and no net moment, has a gap that is 0.18 eV wider."]}, "run_times": {"this_property": ["HSE06 single point with band energies (18 atoms, 24 k-points, bands at 2 k-points, spin-polarised): 92 s on 16 vCPUs (Intel Xeon).", "PBEsol+U single point (18 atoms, 12 k-points, spin-polarised): 11 s on 4 vCPUs (Intel Xeon).", "HSE06 single point (18 atoms, 24 k-points, spin-polarised): 47 s on 16 vCPUs (Intel Xeon).", "r²SCAN+U single point with independent-particle optics (18 atoms, 144 k-points, 162 bands, k·p interpolation between the k-points, spin-polarised): 83 s on 16 vCPUs (Intel Xeon).", "r²SCAN+U single point with independent-particle optics (18 atoms, 144 k-points, 1 k-point for the optics, 42 empty bands, spin-polarised): 37 s on 16 vCPUs (Intel Xeon).", "Together these used 70 vCPU-minutes."]}}